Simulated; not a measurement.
{"formula": "Mo2S3", "space_group": "P2_1/m", "property": "orbital make-up of the electronic states", "method": {"name": "r²SCAN, with Löwdin's projections of the states", "program": "our DFT code", "known_error": "In our tests on 61 crystals, our DFT code and VASP agreed within 0.05 eV on a centre and 1 point on a share nine times in ten, but another choice of orbitals often changes a share by 10 to 60% of itself, and typically moves a centre by 0.1 eV, or by 0.3 for an early metal's d and 0.7 for a metal's p."}, "notes": ["Our DFT code projects the states on free atoms' orbitals, made orthogonal by Löwdin's method, and our own script averages over energy, so counts and shares are approximate.", "A shell's centre is the mean energy of the middle 80% of its filled states, over all its element's atoms, and its marks are the means around their 10% and 90% points. Its count includes its share of the bonds, so a formally empty shell has one too.", "Energies are from the Fermi level, and states are counted down to −17 eV. A shell may have gaps between its marks, so its centre is a mean and needn't be a level. Weight in a distant band can pull a mark far out, and the centre too.", "Densities of states are of both spins, and are converged to about 5%, except beside narrow peaks and in dips. Those at the Fermi level are averaged over about 0.1 eV, so beside a steep edge they take in its tail.", "The rest of the states lies in shells that aren't named, such as most elements' outer s, or in no orbital, as between the atoms. Most metals' empty p shells aren't projected on, so their neighbours' counts and shares take in part of that weight."], "caution": "The crystal's structure or ground state is in some doubt; see the notes after the results.", "values": {"filled_shells": {"Mo 4d": {"electrons_per_atom": 5.2, "centre_eV": -3.59, "lower_mark_eV": null, "upper_mark_eV": -0.8}, "S 3p": {"electrons_per_atom": 4.3, "centre_eV": -4.75, "lower_mark_eV": -6.9, "upper_mark_eV": -2.3}}, "states_at_the_fermi_level_per_eV_per_atom": 0.33, "mean_states_per_eV_per_atom_in_ranges_from_the_fermi_level": {"−1.5 to 0 eV": 0.38, "−0.3 to 0 eV": 0.31, "0 to 0.3 eV": 0.43, "0 to 1.5 eV": 0.57}, "shares_at_the_fermi_level_percent": {"Mo 4d": 79, "S 3p": 16, "the rest": 5}, "states_at_the_fermi_level_per_eV_per_atom_of_its_element": {"Mo 4d": 0.65, "S 3p": 0.087}}, "structure": {"cell": {"a": 6.139, "b": 3.208, "c": 8.695, "beta": 102.68}, "sites": [["Mo", "2e", 0.1072, 0.25, 0.1232], ["Mo", "2e", 0.3148, 0.25, 0.511], ["S", "2e", 0.5042, 0.25, 0.3044], ["S", "2e", 0.7266, 0.25, 0.0142], ["S", "2e", 0.9706, 0.25, 0.6578]], "relaxed_in": "r²SCAN", "starting_structure": "a measured one from the Crystallography Open Database"}, "ground_state": {"method": "r²SCAN", "program": "our DFT code", "energy_above_hull_meV_per_atom": 63, "magnetic_order": "ferromagnetic"}, "notes_on_the_results": {"notes": ["Part of Mo 4d lies far down, among the s bands, which pull its lower mark down to −8.5 eV, so that isn't given as a value.", "Within 1.5 eV of the Fermi level the density of states, per eV and atom and averaged over about 0.1 eV, is highest (1.02) at the upper end of that range. Within 1.5 eV of the Fermi level it is lowest (0.26) at −0.55 eV.", "The remaining notes are on the crystal's structure and ground state.", "DFT often gives a metal weak moments that the real one lacks, so this one's may not be real."]}, "run_times": {"this_property": ["Our DFT code, r²SCAN single point with density of states (10 atoms, 330 k-points, 1,760-point k-mesh for the density of states, spin-polarised): 57 s on 16 vCPUs (AMD EPYC)."]}}